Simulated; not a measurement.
{"formula": "Ca5Mn4O9", "space_group": "Cm", "property": "band gap and magnetic moments under pressure", "method": {"name": "r²SCAN+U (U = 1.7 eV on Mn), from cells of slightly less and more volume with the shape and atoms relaxed, at 0 K", "program": "dft", "known_error": "In our tests of r²SCAN on nine mostly stiff crystals without moments, the gap's dE/d ln V was on average 1.0 eV from the measured one and its dE/dP 7 meV per GPa, though a soft crystal's error per GPa can be many times that, and those tests say nothing of a magnet's slopes."}, "notes": ["The remaining notes are on the crystal's structure and ground state.", "In our tests on oxides of divalent Mn or Ni, the gap in r²SCAN with a U was mostly too narrow, by up to 1.8 eV.", "r²SCAN+U can choose the wrong magnetic order, or give one to a crystal that really has none."], "values": {"gap_slope_with_pressure_meV_per_GPa": 20.6, "gap_slope_with_log_volume_eV": -2.71, "least_direct_gap_slope_with_log_volume_eV": -2.77, "log_moment_slope_with_log_volume": 0.09, "hydrostatic_bulk_modulus_GPa": 132}, "structure": {"cell": {"a": 16.954, "b": 3.294, "c": 9.803, "beta": 124.84}, "sites": [["Ca", "2a", 0, 0, 0], ["Ca", "2a", 0.0027, 0, 0.6564], ["Ca", "2a", 0.329, 0, 0.6568], ["Ca", "2a", 0.3363, 0, 0.3228], ["Ca", "2a", 0.6696, 0, 0.9913], ["Mn", "2a", 0.0041, 0, 0.326], ["Mn", "2a", 0.3332, 0, 0.9908], ["Mn", "2a", 0.6665, 0, 0.6558], ["Mn", "2a", 0.6675, 0, 0.3265], ["O", "2a", 0.163, 0, 0.486], ["O", "2a", 0.1682, 0, 0.1654], ["O", "2a", 0.171, 0, 0.8208], ["O", "2a", 0.5008, 0, 0.826], ["O", "2a", 0.5024, 0, 0.1696], ["O", "2a", 0.5061, 0, 0.4901], ["O", "2a", 0.829, 0, 0.8291], ["O", "2a", 0.8309, 0, 0.4879], ["O", "2a", 0.838, 0, 0.1529]], "relaxed_in": "r²SCAN+U (U = 1.7 eV on Mn)", "starting_structure": "a calculated one from the Materials Project"}, "ground_state": {"method": "r²SCAN+U", "program": "dft", "energy_above_hull_meV_per_atom": 24, "band_gap_eV": 3.04, "magnetic_order": "antiferromagnetic"}, "notes_on_the_results": {"notes": ["With 2% less and more volume (steps of 0.02 in ln V), and the shape and atoms relaxed, in the same magnetic order, the pressure changes by +2.75 and −2.52 GPa, which is a bulk modulus of 132 GPa. Each 1% of volume changes a by 0.34%, b by 0.33% and c by 0.33%, and the angles too.", "The r²SCAN+U gap changes by +51 meV when squeezed and by −57 meV when stretched, so dE/d ln V is −2.71 eV and dE/dP is 20.6 meV per GPa.", "The least direct gap changes by +52 meV when squeezed and by −59 meV when stretched, so its dE/d ln V is −2.77 eV and its dE/dP is 21.0 meV per GPa.", "The integral of the spin density's size, which is 1.07 μB per atom, changes by −0.18% when squeezed and by +0.17% when stretched, so d ln m/d ln V is 0.09."]}, "run_times": {"this_property": ["r²SCAN+U relaxation in a fixed cell, 9 runs (36 atoms, 96 k-points, spin-polarised): from 5.7 min (3 steps) to 23 min (11 steps) on 16 vCPUs, summing to 2.1 h.", "r²SCAN+U single point with band energies, 3 runs (36 atoms, 96 k-points, bands at 79 k-points, spin-polarised): 4.8 to 6.0 min each on 16 vCPUs, summing to 16 min.", "Together these used 39 vCPU-hours."]}}